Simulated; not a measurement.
{"formula": "Zn2Ti3O8", "space_group": "P4_332", "property": "point defect", "of": {"defect": "Cl on O's site", "site": ["O", "24e", 0.1071, 0.1397, 0.3911]}, "method": {"name": "r²SCAN supercell at one k-point, searched from several starting structures in PBEsol, relaxed in VASP, given its energies by single points in our DFT code, corrected for its size, and set against HSE06's band edges", "program": "VASP 6.6.1 for the supercells' structures, with our DFT code for their energies, our DFT code for the band edges and the permittivity, and pydefect 0.10.1 for the correction", "known_error": "Twenty donors' levels were 0.15 eV from measured ones on average, but the seven deeper than 0.1 eV were 0.4 off and the worst 1.4; formation energies were 0.5 eV off for Schottky and Frenkel pairs, nearly all in halides, and a like calculation of neutral oxygen vacancies was 0.8 eV off. All those tests but the oxygen vacancies' had VASP's energies for the supercells, and not our DFT code's. The cells weren't relaxed again in our DFT code, which would usually change the energies only slightly. A capture's relaxation and emission peak are more sensitive to that."}, "notes": ["Only the nearest neighbours are listed, so longer bonds may be left out. In such a compound of Ti, HSE06's gap may be too wide as well as too narrow, and the levels' depths err with it. The edges' error also passes into the formation energies of charged states, and of those with a shallow or localised carrier.", "The remaining notes are on the crystal's structure and ground state.", "In a wide-gap oxide of Ti, V, Nb, Ta, Mo or W, the gap in r²SCAN is typically 0 to 15% below the measured edge of absorption, by our tests."], "caution": "Some of these results are doubtful; see the notes after them.", "values": {"host_band_gap_eV": 4.42, "stable_charges": [1, 0], "further_charges_may_be_stable": true, "transition_levels": [{"charges": "+1/0", "above_valence_band_eV": 3.93, "below_conduction_band_eV": 0.49, "kind": "electron localised at the defect"}], "formation_energy_with_fermi_level_at_valence_band_top_eV": {"+1": -2.3, "0": 1.62}, "formation_energy_with_fermi_level_in_mid_gap_eV": -0.09, "growth_for_these_energies": {"favours_the_defect": "most", "chemical_potentials_from_elements_at_0_K_eV": {"Cl": -2.07, "O": -3.38}, "in_equilibrium_with": ["elemental Zn", "solid TiO₂ from the Materials Project", "solid ZnCl₂ from the Materials Project"]}, "unpaired_electrons": {"+1": 0, "0": 1}, "capture_of_a_carrier": {"charge_before": 0, "captures": "hole", "zero_phonon_line_eV": 3.93, "relaxation_energy_eV": 0.74, "mean_phonon_energy_meV": 71, "huang_rhys_factor": 10.4, "classical_barrier_to_nonradiative_capture_eV": 3.43, "emission_peak_if_radiative_eV": 3.19, "emission_width_at_300_K_eV": 0.58}}, "structure": {"cell": {"a": 8.375}, "sites": [["Zn", "8c", 0.2565, 0.2565, 0.2565], ["Ti", "12d", 0.125, 0.3628, 0.8872], ["O", "8c", 0.3916, 0.3916, 0.3916], ["O", "24e", 0.1071, 0.1397, 0.3911]], "relaxed_in": "r²SCAN", "starting_structure": "a calculated one from the Open Quantum Materials Database"}, "ground_state": {"method": "r²SCAN", "program": "our DFT code", "energy_above_hull_meV_per_atom": 0, "magnetic_order": "none"}, "notes_on_the_results": {"notes": ["Charges from +1 to −1 were calculated, in a supercell of 104 atoms whose images lie 11.8 Å apart. There, at one mean-value k-point, away from Γ, VASP relaxed eleven defect structures with PBEsol, and then, with r²SCAN, the best at each charge that the defect held. A relaxation stops, often at its first step in the second functional, once it is predicted to gain under 4 meV more in the first or 8 meV in the second, and that gain is counted. One that runs out of steps may have up to 50 meV left. The size correction (after Kumagai and Oba) uses a static permittivity of 23. Of two sites it is on the one that is lowest at a charge of +1, by 0.67 eV in PBEsol. Its other charges were started only there, and on another site its levels may differ.", "Aligned by the mean electrostatic potential, HSE06's valence-band top lies 0.75 eV below r²SCAN's, and its conduction-band bottom 0.56 eV above r²SCAN's, whose gap is 3.11 eV with the supercell's settings. Unless it is said below, a deep level stays put while those edges move, so its depth changes by that edge's shift.", "The formation energies and levels are from single points in our DFT code with r²SCAN, at the same k-point, on the structures that VASP relaxed: the perfect cell's and the defect's at a charge of +1, and also as the trapped electron distorts it. The elements' energies are our DFT code's too, as the chemical potentials are. The structures, the spins, the orbitals that decide which states count and the relaxation that follows a capture are VASP's. So are r²SCAN's own gap and band edges above, and the energy by which the perfect crystal traps a carrier, which therefore compares only roughly with the energies here.", "At the level (+1/0) the electron is localised on a single Ti (one with 1 Cl and 5 O neighbours). Its energy is taken from the orbital that it fills, in the distorted cell with that orbital empty, since r²SCAN would spread it out, and moves with the conduction-band bottom from r²SCAN to HSE06. It isn't known whether the defect can turn negative, since no starting structure put a second electron into the first one's distortion.", "At a charge of +1, it has 1 Zn at 2.27 Å and 2 Ti at 2.41 to 2.50 Å, where O had 2 Ti at 1.86 to 1.99 Å and 1 Zn at 1.95 Å, and lies 0.5 Å off the site. At a charge of 0 the defect has the localised electron. 64% of its orbital is on one Ti, with 18% on another Ti nearby. The first Ti's 5 bonds to O, of 1.86 to 2.06 Å, lengthen by between 0.01 and 0.13 Å, and its bond to Cl, of 2.41 Å, shortens by 0.02 Å.", "At a charge of 0 the defect can capture a hole from the valence-band top, which frees 3.93 eV. The atoms then move, by 1.6 amu^½ Å in mass-weighted distance, and give 0.74 eV to phonons, so the emission peaks at 3.19 eV. Of that relaxation, 0.27 eV is the correction for the cell's size, mostly for the ions' polarisation beyond it. The motion and its forces are only those within the cell. By the forces that set off that motion, the phonons' mean energy is 71 meV, and so the Huang–Rhys factor is 10. That makes the band 0.54 eV wide at half its height in the cold, and 0.58 eV at 300 K. The two states' parabolas cross 3.4 eV up, which is the classical barrier to capture without light. Any error in HSE06's gap passes into these energies. Stiff modes rule the phonons' mean energy, so the Huang–Rhys factor is a lower bound. The hole is taken from its band's edge, though by this method it first traps itself in this crystal, by 0.45 eV, which would lower the zero-phonon line by as much. In our tests in GaN, this method's emission peaks were 0.15 to 0.9 eV too low.", "At a charge of −1 the extra electrons spread widely from each of the search's usual starting structures that settled in PBEsol, whose conduction band lies too low. So four distorted starting structures were relaxed again at a k-point where that band lies 0.22 eV higher. None gave a settled structure with those electrons localised in the gap. A DX centre isn't ruled out.", "Cl₂ and O₂ are taken as no richer than at 1000 K and 1 bar, and all else is at 0 K. With the Fermi level less than 2.30 eV above the valence-band top its energy is below zero, so it would form until it had pushed the Fermi level back. The supercell's shape and volume were held, and the strain around this Cl reaches its images, so the formation energies may be too high or too low.", "The remaining notes are on the crystal's structure and ground state.", "Learned potentials relaxed some other structures of this formula and put them higher, and DFT didn't calculate them, so one may still be lower."]}, "run_times": {"this_property": ["Our DFT code, r²SCAN single point, 4 runs: from 46 s (52 atoms, 3×3×3 k-mesh) to 2.5 min (104 atoms, 1 k-point) on 4 vCPUs (Intel Xeon), summing to 6.3 min.", "Our DFT code, HSE06 single point with band energies (52 atoms, 3×3×3 k-mesh, bands at 1 k-point): 3.3 min on 32 vCPUs (AMD EPYC).", "Our DFT code, r²SCAN single point with band energies (52 atoms, 32 k-points, bands at 4 k-points): 13 s on 16 vCPUs (AMD EPYC).", "Our DFT code, r²SCAN single point with band energies (52 atoms, 32 k-points, bands at 12 k-points): 43 s on 4 vCPUs (Intel Xeon).", "Our DFT code, r²SCAN DFPT Γ-point phonons, permittivity and Born charges with their ground state (52 atoms, 3×3×3 k-mesh, further k-points of its own for the field's response): 6.8 min on 4 vCPUs (AMD EPYC 9R45).", "pydefect, finite-size charge corrections, 17 runs: 2 to 4 s each on 4 vCPUs (AMD EPYC), summing to 46 s.", "Its runs, timed or not, include those on the perfect crystal, and any on an element, but not those behind its hull of competing phases."]}}